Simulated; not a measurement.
{"step": "SiH3N(CH3)2* → SiH2N(CH3)2* + H*", "covered_by": "CO*, 6 in the cell, or 6.2 a nm²", "face": "CsCl-type RuSi(110)", "about": "Part of a network of reactions for the thermal atomic layer deposition of RuSi on itself. The slab was cut from the crystal at rev-vdW-DF2's lattice (a = 2.931 Å), and is 6.3 Å thick, with its lowest 50% of atoms held and Ru and Si outermost. In rev-vdW-DF2 it had the lowest surface energy of 8 endings of 5 low-index faces that aren't polar, each in its smallest cell, at chemical potentials midway between those of the film's equilibria with its two neighbouring solids. In rev-vdW-DF2's tests of this slab with Cl, CO and an adatom, a finer k-mesh than the energies' moved an energy of adsorption by up to 0.03 eV (1.5%), a wider cell (where the site was the same) by 0.02 eV (1.1%), and more held layers by 0.04 eV (2.2%), where the percentages are of those energies' mean size. The film is taken to be this form of the crystal, though it may grow in another, or be amorphous.", "method": "Plane-wave PAW DFT in our DFT code. rev-vdW-DF2 made the structures and vibrations, from starts that learned potentials proposed, and r²SCAN+rVV10, optB88-vdW and RPBE are single points on those structures. optB88-vdW is close kin to rev-vdW-DF2, so their agreement shows little. RPBE has no dispersion, so it binds large fragments too weakly, to the slab and to each other. A star marks what is adsorbed. Energies are electronic, with no zero-point energy unless they say so. PET-MAD ran with D3 dispersion. The slab is Ru32Si32, with its lowest 32 atoms held, in a cell of 0.97 nm² by 25 Å, with a dipole correction. Its k-mesh is 2×2 shifted for structures and 3×3 for energies, which are extrapolated from a Gaussian smearing of 0.2 eV. Each energy had a search for lower electronic states. rev-vdW-DF2's also tested for a magnet, and the other methods have spin only where it found one. In a bond or a structure the slab's atoms are marked (s) and the layer's (l), and z is from the slab's highest atom under the layer alone. Atoms count as bonded within 1.22 times the sum of their covalent radii plus 0.1 Å, and hollows of different stacking aren't told apart. Wavenumbers are with the slab held still, so by the reduced mass the stretch of a bond to one of its atoms is too low, by up to about half where that atom is much the lighter. The layer is held still too, so the stretch of a heavy atom's bond to one of its light atoms can be several times too low. The layer's copies are spectators, and whatever the equation names is added to them. Every structure has that same count, which stay whole on the slab but are arranged anew, and its energy is taken against the layer alone, as its own search arranged it, which needn't be the lowest way. What is added can squeeze the spectators into the rest of a small cell, which can cost more than on a wide face at this coverage. Only a metal atom that is added, bare or in a complex, may bond to spectators, and not if one of its ligands is their like. Any other bond to one counts as another species, and so as another step. Whether such a layer would form, or last at a process's temperature, isn't tested here. Each reactant and product is at its lowest found, in a cell of its own with the whole layer. But SiH3N(CH3)2* was sought by landing the free molecule, so a lower form may lie behind a barrier. A path may pass through such a form, and the values still count from the given one.", "the_layer_alone_in_rev-vdW-DF2": {"copies_by_their_bonds": {"C to 1 Ru": 6}}, "search": "The learned potential PET-MAD began 18 scans and 40 guesses with the bonds half made, tried tops in 80 further arrangements of the spectators, and refined the lowest. DFT tried 3 of its lowest paths, and a lower one may exist. Moves between sites, of the spectators too, are taken to be faster than the step.", "known_errors": ["Against 15 barriers of small molecules on Ru, Rh, Ir and NiAl, derived from measurements (three are those of functionals that match molecular beams, one of them RPBE), the mean absolute error was 0.41 eV (46% of the mean size) in rev-vdW-DF2, 0.50 (55%) in r²SCAN+rVV10, 0.35 (39%) in optB88-vdW and 0.16 (18%) in RPBE. On average rev-vdW-DF2 put the 7 from the gas 0.56 eV (77%) too low, the 5 splittings on the surface 0.29 eV (31%) too low and the 3 recombinations 0.28 eV (22%) too high. In rev-vdW-DF2, 29 differences between them of over 0.2 eV (0.87 on average) were 58% off, and 86% had the right sign. So rev-vdW-DF2 missed our pass mark (0.2 eV and 25%, with differences under 50% off and 85% right in sign). RPBE met it. Trends between faces are barely tested. No measured case had a halogen, a precursor or a large ligand, or was on Mo or a silicide.", "That check is of clean faces. Among spectators only two values were checked, water's binding among O on Ru and CO's barrier to burning among O on Rh (with 0.44 of a layer, against the measured 0.5), and the mean absolute error was 0.18 eV (20% of the mean size) in rev-vdW-DF2, 0.33 (37%) in r²SCAN+rVV10, 0.18 (21%) in optB88-vdW and 0.27 (30%) in RPBE. These are too few for a pass.", "A lower arrangement may exist. A fragment that is no step's reactant has seldom had such a start.", "Of 161 random states and tops on covered faces, a search twice as long from another seed found one lower by over 0.1 eV for 29 (18%), by 1.12 eV at most, and only a higher one for 25. It found one for 1 of the 2 that had none.", "In 14 random cases with no spin in the narrower cells, VASP's r²SCAN+rVV10 gave the saddles' heights over their two ends within 0.008 eV of this program's on average (1.0% of their mean size), and 0.04 eV at worst."], "outcome": "The top is a saddle that was converged on DFT's forces, with a negative curvature along its mode. DFT relaxations from its two sides gave the structures before and after it. Those could stop at 0.05 eV/Å, so either may be a shelf and no true minimum.", "top_above_the_reactants_eV": {"covered": {"rev-vdW-DF2": 0.6, "r²SCAN+rVV10": 0.64, "optB88-vdW": 0.61, "RPBE": 0.61, "range": "0.04 eV, 7% of their mean size (0.04 eV without RPBE)"}, "clean": {"rev-vdW-DF2": 0.13, "r²SCAN+rVV10": 0.17, "optB88-vdW": 0.11, "RPBE": 0.16}}, "top_above_the_free_molecule_eV": {"covered": {"rev-vdW-DF2": -0.85, "r²SCAN+rVV10": -1.07, "optB88-vdW": -0.77, "RPBE": 0.98, "range": "2.05 eV, 223% of their mean size (0.30 eV without RPBE)", "signs": "differ, but only by RPBE's"}, "clean": {"rev-vdW-DF2": -1.97, "r²SCAN+rVV10": -2.15, "optB88-vdW": -1.83, "RPBE": -0.73}}, "rise_of_the_top_from_the_clean_face_eV": {"rev-vdW-DF2": 1.12, "r²SCAN+rVV10": 1.08, "optB88-vdW": 1.06, "RPBE": 1.71, "range": "0.65 eV, 52% of their mean size (0.06 eV without RPBE)", "signs": "agree"}, "entrance": "PET-MAD pressed the molecule through the layer onto the slab and lifted it off in several ways, and DFT relaxed only the highest point of the lowest one or two, with the height of its centre held and springs that keep its bonds from stretching far, which can raise it. A point whose layer then moved by over 0.8 Å is passed over, so the easiest way in may be lower. It lay 3.4 Å from the slab, and at -0.32 eV against the free molecule in rev-vdW-DF2. So no clear barrier over the gas was seen, but the potential may hide one further in. The layer moved by up to 0.4 Å in that relaxation, so a point further in may lie higher.", "rates": {"about": "By transition-state theory, at kT/h over the highest in free energy of the top and the two sides, with no tunnelling, diffusion or count of equivalent paths. Where two fragments meet, a constant is per site, and is to be multiplied by both coverages. The adsorbate's atoms vibrate harmonically on a rigid slab, with imaginary modes and those under 50 cm⁻¹ raised to that, which understates the entropy of what is loosely bound. They leave out the layer's own vibrations and the entropy of its arrangements. The products apart have no energy here, so no rise to them is counted.", "°C": [200, 300, 400], "forward": {"rev-vdW-DF2_zero_point_change_to_the_top_eV": -0.05, "rev-vdW-DF2_prefactor_over_the_top_at_300_°C_per_s": "9.4e+12", "log10_rate_constant_per_s": {"rev-vdW-DF2": [7.1, 8.1, 8.9], "r²SCAN+rVV10": [6.6, 7.8, 8.6], "optB88-vdW": [7.0, 8.1, 8.8], "RPBE": [6.9, 8.0, 8.8], "range": [0.5, 0.3, 0.3], "range_without_RPBE": [0.5, 0.3, 0.3]}}, "from_the_gas": {"about": "Of an ideal gas that is trapped at every collision, and then either leaves or takes this step, on 15 sites a nm². It assumes a free way to where the path begins, which may be a ready hole in the layer, so the real chance may be orders of magnitude lower.", "collisions_per_site_and_s_at_10_Pa": [9300.0, 8500.0, 7800.0], "log10_chance_per_collision_if_the_way_in_is_free": {"rev-vdW-DF2": [0.0, -0.1, -0.4], "r²SCAN+rVV10": [0.0, 0.0, 0.0], "optB88-vdW": [0.0, -0.2, -0.8], "RPBE": [-17.2, -15.3, -13.9], "range": [17.2, 15.3, 13.9], "range_without_RPBE": [0.0, 0.2, 0.8]}}}, "in_rev-vdW-DF2": {"apart": {"SiH3N(CH3)2*": "N to 1 Si; Si to 2 Ru and 2 Si; H to 1 Ru (×2)", "H*": "H to 1 Ru"}, "along_the_path": {"before": {"eV_against_the_top_on_the_structures_mesh": -0.58, "parting_Si10–H12_Å": 1.71, "bonded": "N to 1 Si; Si to 2 Ru and 2 Si; H to 1 Ru (×2)"}, "top": {"eV_against_the_top_on_the_structures_mesh": 0.0, "parting_Si10–H12_Å": 3.27, "bonded": "N to 1 Si; Si to 2 Ru and 2 Si; H to 1 Ru and 1 Si; H to 1 Ru"}, "after": {"eV_against_the_top_on_the_structures_mesh": -0.17, "parting_Si10–H12_Å": 4.13, "bonded": "N to 1 Si; Si to 2 Ru and 2 Si; H to 1 Ru (×2)"}}, "at_the_top": {"bonds_to_the_slab_Å": {"N5–Si(s)": [2.02], "Si10–Ru(s)": [2.35, 2.52], "Si10–Si(s)": [2.62, 2.81], "H12–Si(s)": [1.72], "H12–Ru(s)": [1.73], "H13–Ru(s)": [1.77]}, "own_bonds_Å": {"C1–N5": 1.49, "N5–C6": 1.49, "N5–Si10": 1.87, "Si10–H11": 1.5, "Si10–H13": 1.66}, "bader_charge_e": -0.33, "bader_charges_e": {"C1": 0.28, "N5": -1.5, "C6": 0.29, "Si10": 1.87}, "work_function_eV": {"the_layer_alone": 5.67, "with_it": 4.58}, "wavenumbers_cm-1": "395i 96 154 172 207 223 258 263 308 324 375 438 503 576 605 754 879 996 1050 1074 1098 1149 1195 1297 1383 1409 1422 1439 1443 1455 1459 1512 2092 2940 2942 3024 3029 3066 3068", "to_the_nearest_spectators_Å": ["H12–C(l) 2.20", "H4–O(l) 2.42", "H7–O(l) 2.46"], "structure_Å": "C1 0.00 0.00 3.31; H2 0.39 0.81 2.68; H3 -0.56 0.44 4.15; H4 0.84 -0.59 3.71; N5 -0.91 -0.87 2.51; C6 -1.34 -2.02 3.34; H7 -0.46 -2.51 3.78; H8 -1.99 -1.66 4.15; H9 -1.90 -2.74 2.74; Si10 -2.32 0.14 1.82; H11 -2.99 0.71 3.04; H12 -1.21 3.10 0.97; H13 -3.35 -1.14 1.64; Si(s) -0.41 -1.14 0.58; Si(s) -3.94 1.31 -0.16; Ru(s) -1.46 1.01 -0.18; Ru(s) -3.11 -1.28 -0.11; Si(s) -2.34 3.62 -0.22; Ru(s) 0.24 3.49 0.12; C(l) 0.75 3.38 1.93; O(l) 2.86 -1.62 2.90; O(l) 1.11 -4.15 2.86"}}, "notes": ["In RPBE the reactant lies above the free molecule at this structure, so barriers and rates from that state mean little there."], "doubts": ["Some of these results are doubtful; see the notes after them."], "notes_on_the_results": {"doubts": ["SiH3N(CH3)2*, with the layer, moves an atom of the slab by about 0.83 Å, so it doesn't simply lie on the face as that was cut.", "In rev-vdW-DF2 1 of 5 starts of SiH3N(CH3)2* didn't stay as they were. The lowest of those became SiH2N(CH3)2* + H*, 0.21 eV above the given state, which may be short-lived.", "On PET-MAD 52 of 112 starts of SiH3N(CH3)2* on the clean face broke up, so it may split as it lands. Its state is only the lowest that stayed whole.", "The top, with the layer, moves an atom of the slab by about 0.76 Å, so it doesn't simply lie on the face as that was cut."]}, "run_times": ["a search for a fragment's layers with the learned potential PET-MAD (92 atoms): 1,372 s on 16 vCPUs (AMD EPYC).", "anneals by molecular dynamics, and relaxations with a learned potential, and not DFT (76 atoms): 104 s on one shared H100.", "relaxations with a learned potential, and not DFT (76 atoms): 1 s on one shared H100.", "rev-vdW-DF2 relaxation of a slab in our DFT code, 5 runs (76 atoms): 76 to 439 s each on 16 vCPUs (AMD EPYC, Intel Xeon).", "rev-vdW-DF2 single point on a slab in our DFT code, with a search for lower electronic states, 4 runs (76 to 89 atoms): 21 to 513 s each on 16 vCPUs (AMD EPYC, Intel Xeon).", "a search for a fragment's poses with the learned potential PET-MAD (77 atoms): 728 s on 16 vCPUs (AMD EPYC).", "a search for a step's saddles with the learned potential PET-MAD, 2 runs (77 to 89 atoms): 771 to 1,962 s each on 16 vCPUs (AMD EPYC).", "a search for a fragment's poses among spectators with the learned potential PET-MAD (89 atoms): 668 s on 16 vCPUs (AMD EPYC).", "rev-vdW-DF2 search for a saddle and its ends in our DFT code, with the learned potential PET-MAD choosing the steps (89 atoms): 1,443 s on 16 vCPUs (Intel Xeon).", "r²SCAN+rVV10 single point on a slab in our DFT code, with a search for lower electronic states, 2 runs (76 to 89 atoms): 108 to 201 s each on 16 vCPUs (AMD EPYC, Intel Xeon).", "optB88-vdW single point on a slab in our DFT code, with a search for lower electronic states, 2 runs (76 to 89 atoms): 35 to 62 s each on 16 vCPUs (AMD EPYC, Intel Xeon).", "RPBE single point on a slab in our DFT code, with a search for lower electronic states, 2 runs (76 to 89 atoms): 38 to 74 s each on 16 vCPUs (Intel Xeon).", "rev-vdW-DF2 force constants of an adsorbate by finite differences in our DFT code, 3 runs (89 atoms): 533 to 757 s each on 16 vCPUs (Intel Xeon)."]}